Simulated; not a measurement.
{"formula": "AgRhSe4", "space_group": "P2/m", "property": "band gap", "method": {"name": "HSE06, without phonons or spin–orbit coupling", "program": "dft", "known_error": "In our tests HSE06 closed several narrow gaps, of up to 0.3 eV, and an optical one of 0.75 eV. A zero can also be false where the real crystal has a lower symmetry."}, "notes": ["The calculation keeps the crystal's symmetry, so it could miss a gap that needs orbitals or charges to order, or atoms to pair.", "The remaining notes are on the crystal's structure and ground state.", "r²SCAN puts Cu's and Ag's filled d levels too high, so such a compound's gap is typically 0.6 to 1.1 eV too narrow, and can close."], "values": {"band_gap_eV": 0.0}, "structure": {"cell": {"a": 4.875, "b": 3.75, "c": 7.198, "beta": 92.73}, "sites": [["Ag", "1a", 0, 0, 0], ["Rh", "1f", 0, 0.5, 0.5], ["Se", "2m", 0.2966, 0, 0.3962], ["Se", "2n", 0.2161, 0.5, 0.8191]], "relaxed_in": "r²SCAN", "starting_structure": "a calculated one from the Alexandria database"}, "ground_state": {"method": "r²SCAN", "program": "dft", "energy_above_hull_meV_per_atom": 34, "band_gap_eV": 0.0, "magnetic_order": "none"}, "notes_on_the_results": {"notes": ["The valence and conduction bands overlap, by at least 0.08 eV."]}, "run_times": {"this_property": ["HSE06 single point with band energies (6 atoms, 120 k-points, bands at 9 k-points): 19 s on 16 vCPUs (AMD EPYC).", "HSE06 single point (6 atoms, 120 k-points): 15 s on 16 vCPUs (AMD EPYC).", "Together these used 9.1 vCPU-minutes."]}}